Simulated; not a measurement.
{"property": "adsorption energy", "adsorbate": "OsO4", "adsorbate_name": "osmium tetroxide", "adsorbate_formula": "O4Os", "surface": "bare Cu(111)", "series": ["Adsorption of OsO4 on the metals, nitrides and oxides that meet in selective deposition, changing the surface"], "definition": "The energy of the slab with one adsorbate, less those of the relaxed clean slab and the free adsorbate, so that a negative one means binding. It has no zero-point, thermal or spin–orbit term.", "method": "Plane-wave PAW DFT, with a dipole correction and Gaussian smearing of 0.2 eV, extrapolated to none. r²SCAN+rVV10 relaxed the slabs at a cutoff of 570 eV with a shifted 2×2 mesh, and their energies are single points with a shifted 4×4 mesh. rev-vdW-DF2 and vdW-DF2 each relaxed the lowest structure and its references again, with no search of its own (so a looser form may be lower in it) and with the slab scaled to its own lattice, at 510 eV (570 for vdW-DF2). The free adsorbate is in a box, at Γ with 0.01 eV of smearing. The DFT code's cutoffs are the middle of a smooth edge, and its single points have its search for lower electronic states. The slab's runs have no spin.", "slab": "The slab was cut from the bulk crystal, with 4 atomic layers. The lowest 2 are held at the bulk's places. Its cell has 64 Cu, and one adsorbate on one side, which is 1.14 per nm².", "search": "The learned potential PET-MAD with D3 and another learned potential proposed poses from 208 starts and 48 further moves. DFT took a few steps in 10 trials, and went on to relax 4. The search was for the whole molecule, and didn't look for its reactions, whose products may lie much lower. Starts were put in contact, so a barrier may lie between the gas and a structure here.", "known_errors": "Against 16 measured energies of NH₃ and small organic molecules on Cu, Ag, Au and Pt, r²SCAN+rVV10 failed our check. It missed them by 0.22 eV on average (31% of their mean), always binding too strongly, and changes between like cases by 0.22 eV (42%). The other methods' errors in the energies were 11% in rev-vdW-DF2, 34% in vdW-DF2 and 55% in RPBE (4 cases). None of those adsorbates had Os. Against the RPA on its own structures, on Cu, Ru, Mo and TiN, r²SCAN+rVV10 bound molecules more strongly by 0.42 eV on average (44%, in 38 cases), and atoms and radicals by 0.45 eV (12%, in 17). rev-vdW-DF2 did so by 21% and 13%. In 70 random cases, two searches that were at least as thorough as this one differed by over 0.05 eV in five (by up to 1.2 eV, or about 50%), and in a sixth only one of them found a minimum with the molecule whole. So a lower structure is missed in a few per cent or more. In 25 cases, 1.3 to 2 times the area moved the energy by 0.02 eV on average (1%), and 0.19 at most. On ten metallic faces two more held layers moved CO's and O's energies by 0.06 eV on average (2%), and by 0.13 at most.", "adsorption_energy_eV": {"r²SCAN+rVV10": -1.51, "rev-vdW-DF2": -0.91, "vdW-DF2": -0.59}, "agreement": "The 3 functionals agree on the sign. They span 0.92 eV, or 61% of r²SCAN+rVV10's value.", "log10_of_the_desorption_rate_per_s": {"about": "Only an estimate, which takes the binding energy for the barrier. Its prefactor of 1e16 per second is assumed, and could be off by two or three powers of ten. Each 0.1 eV of error in the energy is about another, and r²SCAN+rVV10 mostly binds too strongly, so the true rate is probably higher, and may lie outside the range. A reaction may come first.", "150 °C": {"r²SCAN+rVV10": -2, "range_over_the_functionals": [-2, 9]}, "300 °C": {"r²SCAN+rVV10": 3, "range_over_the_functionals": [3, 11]}}, "in_r²SCAN+rVV10": {"geometry": {"about": "A bond here is a distance within 0.4 Å of the sum of two covalent radii, or 0.3 Å with H.", "binding": "Its Os is bonded to 1 Cu of the surface; 3 of its O are each bonded to 3 Cu of the surface.", "bonds_to_the_surface": {"adsorbate Os (which had bonds to 4 O) to surface Cu": {"ang": [2.71], "bond_index_ICOBI": [0.06]}, "adsorbate O (which had bonds to 1 Os) to surface Cu": {"ang": [2.05, 2.05, 2.05, 2.05, 2.06, 2.06, 2.3, 2.3, 2.34], "bond_index_ICOBI": [0.17, 0.17, 0.17, 0.17, 0.17, 0.17, 0.09, 0.09, 0.08]}}, "height_of_its_lowest_O_over_the_outermost_Cu_ang": 1.51, "its_most_changed_bonds_free_and_adsorbed_ang": {"Os–O": [[1.698, 1.867], [1.698, 1.867], [1.698, 1.867], [1.698, 1.688]]}, "largest_move_in_the_slab_but_for_H_ang": {"Cu": 0.18}, "shortest_distance_to_its_periodic_images_ang": 7.35}, "parts_of_the_energy_eV": {"straining_the_slab": 0.22, "straining_the_adsorbate": 3.06, "joining_the_two_in_those_shapes": -4.79}, "rVV10's_term_within_the_whole_eV": -0.48, "bader_charges_e": {"net_on_the_adsorbate's_atoms": -1.59, "at_its_closest_bonds_before_and_after": {"adsorbate Os (which had bonds to 4 O)": [2.8, 2.16], "adsorbate O (which had bonds to 1 Os)": [-0.7, -0.99], "surface Cu": [-0.03, 0.23]}}, "dipole_of_the_free_adsorbate_debye": 0.0, "work_function_clean_and_covered_eV": [4.93, 5.36], "d_band_centre_of_the_clean_site_from_the_fermi_level_eV": {"Cu": -2.6}, "vibrations": {"about": "Harmonic and unscaled. The slab is fixed but for atoms bonded to the adsorbate (unless 6.5 or more times as heavy as their partner), so some modes are partly the slab's. The zero-point change is with all of it fixed. The adsorbed list has only modes with over 12% of their kinetic energy on the adsorbate, so it may lack the Cu–Os stretching against the surface, in which mostly the slab's lighter atom moves. Modes against the surface are rough, and those under 100 cm⁻¹ aren't listed.", "free_per_cm": [1025, 1003, 1001, 1001, 348, 348, 344, 344, 344], "adsorbed_per_cm": [998, 630, 622, 622, 286, 283, 277, 250, 242, 242, 224, 197, 191, 190], "change_of_zero_point_energy_on_adsorption_eV": -0.06}, "other_relaxed_structures": [{"binding": "Its Os is bonded to 1 Cu of the surface; 2 of its O are each bonded to 1 Cu of the surface; 1 of its O is bonded to 3 Cu of the surface.", "closest_bonds": ["adsorbate Os (which had bonds to 4 O) to surface Cu, 2.53 Å", "adsorbate O (which had bonds to 1 Os) to surface Cu, 1.95 Å"], "energy_from_the_same_zero_eV": -1.5}, {"binding": "1 of its O is bonded to 2 Cu of the surface; 1 of its O is bonded to 1 Cu of the surface; 1 of its O is bonded to 3 Cu of the surface.", "closest_bonds": ["adsorbate O (which had bonds to 1 Os) to surface Cu, 2.01 Å", "adsorbate O (which had bonds to 1 Os) to surface Cu, 2.04 Å"], "energy_from_the_same_zero_eV": -1.44}], "structure": {"about": "In Å, from the slab's nearest atom, with z along the outward normal.", "cell_ang": [[10.07, 0.0, 0.0], [-5.035, 8.721, 0.0], [0.0, 0.0, 23.0]], "adsorbate": ["Os 1.30 2.22 2.47", "O 1.29 3.79 1.45", "O -0.06 1.44 1.45", "O 1.34 2.20 4.15", "O 2.66 1.43 1.46"], "nearest_atoms_of_the_slab": ["Cu 0.00 0.00 0.00", "Cu 2.57 4.46 0.00", "Cu 2.56 0.00 0.00", "Cu 3.85 2.24 0.00", "Cu -1.29 2.24 0.00", "Cu -0.01 4.46 0.00", "Cu 1.27 2.23 -0.25", "Cu 5.08 0.04 -0.09", "Cu 1.28 6.62 -0.09", "Cu -2.53 0.04 -0.09", "Cu -1.22 0.78 -2.07", "Cu 1.28 5.12 -2.07", "Cu 3.79 0.78 -2.08", "Cu 1.28 0.75 -2.11", "Cu 2.56 2.97 -2.11", "Cu 0.00 2.97 -2.11"]}}, "as_the_other_functionals_relaxed_it": {"rev-vdW-DF2": {"lattice_longer_by_percent": 1.3, "binding": "Its Os is bonded to 1 Cu of the surface; 2 of its O are each bonded to 3 Cu of the surface; 1 of its O is bonded to 2 Cu of the surface.", "bond_from_its_Os_to_Cu_ang": 2.76}, "vdW-DF2": {"lattice_longer_by_percent": 5.4, "binding": "Its Os is bonded to 1 Cu of the surface; 3 of its O are each bonded to 2 Cu of the surface.", "bond_from_its_Os_to_Cu_ang": 2.88}}, "orbital_levels_from_the_vacuum_eV": {"about": "An empty level within 1.2 eV of the vacuum is left out.", "r²SCAN+rVV10": {"free_adsorbate": {"highest_filled": -9.3, "lowest_empty": -4.87}}}, "runs_below": "They are those on the slab with its adsorbate, and any that ran out of memory. The references' had like inputs, and are left out with their warnings. The first steps were stopped after six on purpose, which the DFT code can call a failure.", "run_times": ["relaxations with a learned potential, and not DFT (69 atoms): 21 s on one shared H100.", "search for poses with the learned potential PET-MAD-S 1.6.0 and D3 (69 atoms): 735 s on 16 vCPUs (AMD EPYC).", "r²SCAN+rVV10 first steps from several poses in the DFT code, 3 runs (69 atoms): 340 to 743 s each on 8 vCPUs (AMD EPYC).", "r²SCAN+rVV10 relaxation, 3 runs (69 atoms): 70 to 240 s each on 8 vCPUs (AMD EPYC).", "r²SCAN+rVV10 forces at displaced structures, for vibrations, in the DFT code (69 atoms): 3,916 s on 8 vCPUs (AMD EPYC).", "run in the DFT code that needed more memory: 1,054 s on 8 vCPUs (AMD EPYC).", "r²SCAN+rVV10 single point (69 atoms): 713 s on 16 vCPUs (AMD EPYC).", "r²SCAN+rVV10 single point, 2 runs (69 atoms): 752 to 1,061 s each on 8 vCPUs (AMD EPYC).", "rev-vdW-DF2 relaxation (69 atoms): 77 s on 8 vCPUs (AMD EPYC).", "rev-vdW-DF2 single point (69 atoms): 108 s on 16 vCPUs (AMD EPYC).", "vdW-DF2 relaxation (69 atoms): 176 s on 8 vCPUs (AMD EPYC).", "vdW-DF2 single point (69 atoms): 143 s on 16 vCPUs (AMD EPYC)."]}